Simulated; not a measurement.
{"formula": "Zn2V3O8", "space_group": "P1", "property": "orbital make-up of the electronic states", "method": {"name": "r²SCAN+U (U = 1 eV on V), with Löwdin's projections of the states", "program": "our DFT code", "known_error": "In our tests on eleven compounds of Cr to Ni, VASP's U, which acts on other orbitals than our DFT code's, gave the d states 1 to 9 points more of the valence edge, in one made the lowest empty state another band's, and moved the d states' centre up by up to 0.4 eV and the anion's p down by up to 0.6 in the five where those were compared, while another choice of orbitals often changes a share by 10 to 60% of itself."}, "notes": ["Our DFT code projects the states on free atoms' orbitals, made orthogonal by Löwdin's method, and our own script averages over energy, so counts and shares are approximate.", "A shell's centre is the mean energy of the middle 80% of its filled states, over all its element's atoms, and its marks are the means around their 10% and 90% points. Its count includes its share of the bonds, so a formally empty shell has one too.", "What a shell has below the lowest energy that is counted, as in the 2s bands of N, O and F, is left out, so its count can be short.", "In our tests against measurement (in arXiv:1505.05245 and arXiv:2007.11150), r²SCAN put the d states of Zn and Cd 1.6 to 3.2 eV too high.", "Energies are from the valence-band top, and states are counted down to −12 eV, or −17 for Zn 3d. A shell may have gaps between its marks, so its centre is a mean and needn't be a level. Weight in a distant band can pull a mark far out, and the centre too.", "The U lowers the filled states of the shell that it acts on and raises the empty ones, so these figures depend on its size.", "The shares of the highest filled and the lowest empty state are means over any states that are degenerate with them. Those within 0.3 eV can differ, since a flatter band nearby can outweigh that state.", "The rest of the states lies in shells that aren't named, such as most elements' outer s, or in no orbital, as between the atoms. Most metals' empty p shells aren't projected on, so their neighbours' counts and shares take in part of that weight.", "The remaining notes are on the crystal's structure and ground state.", "r²SCAN+U can choose the wrong magnetic order, or give one to a crystal that really has none.", "A U can give moments to a compound with one d electron that really has none, as it does the metal SrVO₃, and VO₂, whose ions really pair.", "With a U, an order of the d orbitals can distort a crystal far more than it really does."], "caution": "The crystal's structure or ground state is in some doubt; see the notes after the results.", "structure": {"cell": {"a": 4.983, "b": 5.878, "c": 5.898, "alpha": 60.13, "beta": 89.19, "gamma": 72.51}, "sites": [["Zn", "1a", 0, 0, 0], ["Zn", "1a", 0.2809, 0.2432, 0.3821], ["V", "1a", 0.1158, 0.6438, 0.6776], ["V", "1a", 0.6246, 0.6013, 0.957], ["V", "1a", 0.6327, 0.6179, 0.4161], ["O", "1a", 0.3927, 0.4195, 0.5562], ["O", "1a", 0.3943, 0.8427, 0.579], ["O", "1a", 0.3994, 0.4039, 0.0278], ["O", "1a", 0.4202, 0.845, 0.0695], ["O", "1a", 0.8648, 0.4016, 0.2885], ["O", "1a", 0.8803, 0.8291, 0.3449], ["O", "1a", 0.8824, 0.4031, 0.7869], ["O", "1a", 0.8987, 0.8281, 0.813]], "relaxed_in": "r²SCAN+U (U = 1 eV on V)", "starting_structure": "a calculated one from the Alexandria database"}, "values": {"filled_shells": {"Zn 3d": {"electrons_per_atom": 9.9, "centre_eV": -5.73, "lower_mark_eV": -6.7, "upper_mark_eV": -3.4}, "V 3d": {"electrons_per_atom": 2.9, "centre_eV": -3.66, "lower_mark_eV": -6.5, "upper_mark_eV": -0.3}, "O 2p": {"electrons_per_atom": 5.0, "centre_eV": -4.07, "lower_mark_eV": -6.6, "upper_mark_eV": -2.0}}, "shares_within_0.3_eV_of_the_valence_band_top_percent": {"V 3d": 69, "O 2p": 27, "Zn 3d": 1, "the rest": 3}, "shares_within_0.3_eV_of_the_conduction_band_bottom_percent": {"V 3d": 79, "O 2p": 17, "the rest": 3}, "shares_of_the_highest_filled_state_percent": {"V 3d": 63, "O 2p": 33, "Zn 3d": 1, "the rest": 3}, "shares_of_the_lowest_empty_state_percent": {"V 3d": 73, "O 2p": 19, "the rest": 7}}, "ground_state": {"method": "r²SCAN+U", "program": "our DFT code", "energy_above_hull_meV_per_atom": 29, "magnetic_order": "antiferromagnetic"}, "notes_on_the_results": {"notes": ["The remaining notes are on the crystal's structure and ground state.", "The crystal's relaxation began in space group C2/m with 13 atoms in the primitive cell, and didn't keep that symmetry.", "The electrons with a U may settle in several states, and this is the lowest that a search found in this cell."]}, "run_times": {"this_property": ["Our DFT code, r²SCAN+U single point with density of states (26 atoms, 90 k-points, 720-point k-mesh for the density of states, spin-polarised): 18 min on 16 vCPUs (Intel Xeon)."]}}